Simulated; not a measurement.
{"formula": "CuHg2GaSe4", "space_group": "I-42m", "property": "effective masses", "method": {"name": "HSE06 with spin–orbit coupling and without phonons, as the bare bands' conductivity masses, averaged over each edge's carriers at 300 K", "program": "dft"}, "notes": ["The remaining notes are on the crystal's structure and ground state.", "r²SCAN+rVV10 puts Cu's and Ag's filled d levels too high, so such a compound's gap is typically 0.6 to 1.1 eV too narrow, and can close."], "caution": "Some of these results are doubtful; see the notes after them.", "values": {"electron_mass_mₑ": 0.058, "electron_mass_in_the_lightest_direction_mₑ": 0.053, "electron_mass_in_the_heaviest_direction_mₑ": 0.072, "electron_density_of_states_mass_mₑ": 0.053, "effective_density_of_conduction_states_at_300_K_per_cm3": 3e+17, "hole_mass_mₑ": 0.58, "hole_mass_in_the_lightest_direction_mₑ": 0.51, "hole_mass_in_the_heaviest_direction_mₑ": 0.76, "hole_density_of_states_mass_mₑ": 0.43, "effective_density_of_valence_states_at_300_K_per_cm3": 7e+18}, "structure": {"cell": {"a": 5.789, "c": 11.952}, "sites": [["Cu", "2a", 0, 0, 0], ["Hg", "4d", 0, 0.5, 0.25], ["Ga", "2b", 0, 0, 0.5], ["Se", "8i", 0.2486, 0.2486, 0.1085]], "relaxed_in": "r²SCAN+rVV10", "starting_structure": "a calculated one, made by putting other elements into a structure from the Materials Project or the Crystallography Open Database and relaxing it with the learned potential PET-OMat"}, "ground_state": {"method": "r²SCAN+rVV10", "program": "dft", "energy_above_hull_meV_per_atom": 24, "magnetic_order": "none"}, "notes_on_the_results": {"notes": ["Electrons at 300 K, from the DFT code's levels in HSE06, with spin–orbit coupling. The sums are on a k-mesh of 201,600 points, which is filled where there are carriers. HSE06's levels were found at 47 distinct points, and give a gap of 0.39 eV. The electrons lie in one valley at Γ.", "Over all their valleys, the conductivity mass is 0.053 mₑ in the ab plane and 0.072 along c, with a harmonic mean of 0.058. The density-of-states mass is 0.053 mₑ, and so the complexity factor is 0.9, which is that mass over the conductivity mass's harmonic mean in all three directions, both unrounded, to the power 3/2. Among the calculated states within 0.1 eV of the edge, the next band lies at least 2.92 eV higher at the same wavevector.", "By our limits, HSE06 was made self-consistent on a thinned k-mesh here. In our tests such a mesh left light masses up to 7% off where the direct gap was under 0.8 eV.", "The least direct gap is only 0.39 eV. Light masses often go nearly as that gap, and then share HSE06's error in it. Their mean at 300 K can be well above the mass at the edge itself.", "Holes at 300 K, from the DFT code's levels in HSE06, with spin–orbit coupling. The sums are on a k-mesh of 36,992 points, which is filled where there are carriers. HSE06's levels were found at 261 distinct points, and give a gap of 0.39 eV. The holes lie in one valley at Γ.", "Over all their valleys, the conductivity mass is 0.51 mₑ in the ab plane and 0.76 along c, with a harmonic mean of 0.58. The density-of-states mass is 0.43 mₑ, and so the complexity factor is 0.6, which is that mass over the conductivity mass's harmonic mean in all three directions, both unrounded, to the power 3/2. Among the calculated states within 0.1 eV of the edge, the next band lies at least 0.09 eV lower at the same wavevector.", "These values aren't quite converged: between two k-meshes the masses differ by up to 6%, and the complexity factors by up to 8%."], "on_the_method": {"known_error": "We have no test on so narrow a gap, and in our tests on 15 crystals without moments and with gaps over 1 eV, HSE06's electron masses were typically 10% from the measured ones, while holes' are less sure."}}, "run_times": {"this_property": ["HSE06 single point (8 atoms, 75 k-points): 17 s on 16 vCPUs (AMD EPYC).", "HSE06 single point (8 atoms, 75 k-points): 35 s on 16 vCPUs (AMD EPYC).", "HSE06 single point with band energies (8 atoms, 75 k-points, bands at 3 k-points): 35 s on 16 vCPUs (AMD EPYC).", "r²SCAN single point with band energies, 2 runs (8 atoms, 32 k-points, bands at 35 k-points): 19 s each on 4 vCPUs (AMD EPYC).", "HSE06+SOC single point with band energies, 46 runs (8 atoms, 32 k-points): from 2.1 min (bands at 1 k-point) to 8.2 min (bands at 9 k-points) on 16 vCPUs (AMD EPYC), summing to 3.0 h.", "Together these used 48 vCPU-hours."]}}